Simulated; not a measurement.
{"formula": "Mg2IrCu", "space_group": "Fm-3m", "property": "relaxed structure and formation energy", "method": {"name": "r²SCAN", "program": "our DFT code", "known_error": "On alloys and other crystals with few anions or none in our tests, it missed measured formation enthalpies by 0.05 eV per atom and volumes by 1.5% on average. Its competing phases and elements may have used any of our builds. Put on one zero, their energies agreed within 0.13 meV per atom in nine of ten, but about one magnetic run in fifty ended in another state."}, "notes": ["A learned potential took the relaxation's first steps, and DFT finished it. No distortion of lower symmetry was looked for, except any that an order of spins or orbitals brings, so the crystal may be unstable against one.", "The values with spin–orbit coupling rest on a further run, with no atom moved. All the others leave it out. In our tests on six compounds, our DFT code and VASP differed by 0.01 eV per atom on average in the coupling's effect on the formation energy.", "The hull is built from a list of measured and predicted phases of these elements, in the same method. Most of those were relaxed by a learned potential and then loosely by DFT, which in a few left the potential's cell as it was.", "In our tests the cohesive energies of 22 transition metals missed by 0.4 eV per atom on average, and a compound carries its elements' errors in proportion.", "The states at the Fermi level are averaged over about 0.1 eV.", "The formation energy is relative to hcp Mg, fcc Ir and fcc Cu.", "Our list of phases has no other structure of this formula, so none was compared."], "values": {"formation_energy_eV_per_atom": -0.257, "energy_above_hull_meV_per_atom": 34, "cohesive_energy_eV_per_atom": 3.87, "band_gap_eV": 0.0, "states_at_fermi_level_per_eV_per_atom": 0.33, "unenhanced_sommerfeld_coefficient_mJ_per_K2_per_mol_of_atoms": 0.78, "density_g_per_cm3": 8.53, "volume_Å3_per_atom": 14.82, "magnetic_order": "none", "formation_energy_with_spin_orbit_eV_per_atom": -0.238, "band_gap_with_spin_orbit_eV": 0.0, "states_at_fermi_level_with_spin_orbit_per_eV_per_atom": 0.34, "dimensions_of_bonding": 3, "is_polar": false, "nearest_neighbours_Å": {"Mg–Cu": 2.68, "Mg–Ir": 2.68}, "neighbours": {"Mg": "4 Cu at 2.68 Å, 4 Ir at 2.68 Å and 6 Mg at 3.09 Å", "Ir": "8 Mg at 2.68 Å and 6 Cu at 3.09 Å", "Cu": "8 Mg at 2.68 Å and 6 Ir at 3.09 Å"}, "lowest_mixture_of_other_formulas": [{"formula": "Mg2IrCu3", "space_group": "R-3m", "share_of_atoms": 0.5, "formation_energy_eV_per_atom": -0.215, "structure_is_from": "Alexandria"}, {"formula": "Mg3Ir", "space_group": "P6_3cm", "share_of_atoms": 0.333, "formation_energy_eV_per_atom": -0.35, "structure_is_from": "the Materials Project"}, {"formula": "MgIr", "space_group": "Cmce", "share_of_atoms": 0.167, "formation_energy_eV_per_atom": -0.401, "structure_is_from": "the Materials Project"}], "energy_above_that_mixture_meV_per_atom": 34}, "structure": {"cell": {"a": 6.189}, "sites": [["Mg", "8c", 0.25, 0.25, 0.25], ["Ir", "4a", 0, 0, 0], ["Cu", "4b", 0.5, 0.5, 0.5]], "relaxed_in": "r²SCAN", "before_relaxation": {"source": "a calculated one from the Open Quantum Materials Database", "space_group": "Pmmn", "origin_choice": 2, "cell": {"a": 4.514, "b": 5.853, "c": 4.614}, "sites": [["Mg", "4e", 0.25, 0.0007, 0.208], ["Ir", "2a", 0.25, 0.25, 0.7042], ["Cu", "2b", 0.25, 0.75, 0.6904]]}}, "notes_on_the_results": {"notes": ["The crystal's relaxation began in space group Pmmn with 8 atoms in the primitive cell, and ended within 0.03 Å of the higher symmetry of space group Fm-3m.", "The relaxed crystal is itself among the listed phases, one built by analogy.", "No lower state came from starting with parallel spins."]}, "run_times": {"relaxation_and_ground_state": ["The learned potential PET-MAD, first guess at the structure, which DFT may not use (8 atoms): 11 s on 4 vCPUs (Intel Xeon).", "Our DFT code, r²SCAN single point, 9 runs: from 4 s (4 atoms, 8×8×8 k-mesh, light settings) to 32 s (8 atoms, 756 k-points) on 4 vCPUs (Intel Xeon), summing to 1.9 min.", "Our DFT code, r²SCAN relaxation, 3 runs: from 12 s (4 atoms, 15×15×15 k-mesh, 6 steps) to 45 s (8 atoms, 756 k-points, 14 steps) on 16 vCPUs (Intel Xeon), summing to 76 s.", "Our DFT code, r²SCAN relaxation (4 atoms, 600 k-points, 7 steps): 20 s on 4 vCPUs (Intel Xeon).", "Our DFT code, r²SCAN single point with band energies (4 atoms, 9×9×9 k-mesh, bands at 307 k-points): 13 s on 4 vCPUs (Intel Xeon).", "Our DFT code, r²SCAN single point with density of states (4 atoms, 13×13×13 k-mesh): 19 s on 4 vCPUs (Intel Xeon).", "Our DFT code, r²SCAN+SOC single point with density of states (4 atoms, 13×13×13 k-mesh): 19 s on 16 vCPUs (Intel Xeon).", "Together these used 37 vCPU-minutes."]}}